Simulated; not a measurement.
{"formula": "Li2CaOsO6", "space_group": "P2_1/c", "property": "effective masses", "method": {"name": "r²SCAN without spin–orbit coupling or phonons, as the bare bands' conductivity masses, averaged over each edge's carriers at 300 K", "program": "The DFT code and BoltzTraP2 26.3.1"}, "notes": ["A carrier's mass is the harmonic mean over directions.", "The distance to the next band is the least at one k-point, among the states within 0.1 eV of the edge.", "Spin–orbit coupling on its heavy atoms can change the masses markedly.", "Coordinates of k are in the reciprocal axes of the conventional cell.", "The remaining notes are on the crystal's structure and ground state.", "The gap in r²SCAN is typically 20 to 30% too narrow, by our tests."], "caution": "Some of these results are doubtful; see the notes after them.", "structure": {"cell": {"a": 5.275, "b": 5.415, "c": 9.309, "beta": 123.87}, "sites": [["Li", "4e", 0.2018, 0.0242, 0.7304], ["Ca", "2a", 0, 0, 0], ["Os", "2d", 0.5, 0, 0.5], ["O", "4e", 0.1631, 0.0999, 0.2829], ["O", "4e", 0.2422, 0.6369, 0.0514], ["O", "4e", 0.4788, 0.2061, 0.0906]], "relaxed_in": "r²SCAN", "starting_structure": "a calculated one from the Alexandria database"}, "values": {"electron_mass_mₑ": 0.75, "electron_masses_by_direction_mₑ": {"at 12° from a": 0.6, "along b": 0.76, "at 12° from the normal to the ab plane": 0.99}, "electron_density_of_states_mass_mₑ": 0.71, "effective_density_of_conduction_states_at_300_K_per_cm3": 1.5e+19, "conduction_bottom_at": "Γ", "distance_to_the_next_conduction_band_eV": 0.23, "hole_mass_mₑ": 5.3, "hole_masses_by_direction_mₑ": {"at 12° from c": 3.5, "along b": 5.5, "at 12° from the normal to the bc plane": 11}, "hole_density_of_states_mass_mₑ": 11, "effective_density_of_valence_states_at_300_K_per_cm3": 9.5e+20, "valence_top_at": "near k = (0.37, 0.31, 0.09)", "distance_to_the_next_valence_band_eV": 0.0}, "ground_state": {"method": "r²SCAN", "program": "dft", "energy_above_hull_meV_per_atom": 44, "magnetic_order": "none"}, "notes_on_the_results": {"on_the_method": {"known_error": "We have no test on bands as narrow as its holes', whose masses depend strongly on the functional, and whose real carriers often hop as small polarons."}}, "run_times": {"this_property": ["r²SCAN single point with band energies, 5 runs (20 atoms, 48 k-points): from 7 s (bands at 320 k-points) to 32 s (bands at 297 k-points) on 16 vCPUs, summing to 78 s.", "r²SCAN single point with band energies (20 atoms, 48 k-points, bands at 1 k-point): 9 s on 4 vCPUs (Intel Xeon).", "BoltzTraP2, band interpolation and Boltzmann transport (20 atoms, 10 bands, 591 irreducible k-points): 10 s on 4 vCPUs (AMD EPYC).", "Together these used 22 vCPU-minutes."]}}